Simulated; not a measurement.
{"formula": "ZnAlAsS", "space_group": "R3m", "property": "relaxed structure and formation energy", "method": {"name": "r²SCAN", "program": "dft", "known_error": "On compounds other than oxides and halides in our tests, it missed measured formation enthalpies by 0.06 eV per atom and volumes by 1.6% on average. Its competing phases and elements may have used any of our builds. Put on one zero, their energies agreed within 0.13 meV per atom in nine of ten, but about one magnetic run in fifty ended in another state."}, "notes": ["A learned potential took the relaxation's first steps, and DFT finished it. No distortion of lower symmetry was looked for, except any that an order of spins or orbitals brings, so the crystal may be unstable against one.", "The hull is built from a list of measured and predicted phases of these elements, in the same method. Most of those were relaxed by a learned potential and then loosely by DFT, which in a few left the potential's cell as it was.", "Our list of phases has no other structure of this formula, so none was compared.", "The gap in r²SCAN is typically 20 to 30% too narrow, by our tests."], "values": {"formation_energy_eV_per_atom": -0.801, "energy_above_hull_meV_per_atom": 3, "cohesive_energy_eV_per_atom": 3.52, "band_gap_eV": 1.82, "gap_is_direct": true, "least_direct_gap_eV": 1.82, "density_g_per_cm3": 3.89, "volume_Å3_per_atom": 21.28, "magnetic_order": "none", "dimensions_of_bonding": 3, "is_polar": true, "nearest_neighbours_Å": {"Al–S": 2.31, "Al–As": 2.41, "Zn–S": 2.41}, "neighbours": {"Zn": "3 S at 2.41 Å and 1 As at 2.42 Å [ZnS₃As tetrahedron]", "Al": "1 S at 2.31 Å and 3 As at 2.41 Å [AlSAs₃ tetrahedron]", "As": "3 Al at 2.41 Å and 1 Zn at 2.42 Å", "S": "1 Al at 2.31 Å and 3 Zn at 2.41 Å"}, "shortest_distances_of_other_pairs_Å": {"Zn–Al": 3.86, "Zn–Zn": 3.93, "Al–Al": 3.93}, "lowest_mixture_of_other_formulas": [{"formula": "AlAs", "space_group": "F-43m", "share_of_atoms": 0.5, "formation_energy_eV_per_atom": -0.626, "structure_is_from": "the Materials Project"}, {"formula": "ZnS", "space_group": "F-43m", "share_of_atoms": 0.5, "formation_energy_eV_per_atom": -0.982, "structure_is_from": "the Materials Project"}], "energy_above_that_mixture_meV_per_atom": 3}, "structure": {"cell": {"a": 3.932, "c": 19.068}, "sites": [["Zn", "3a", 0, 0, 0], ["Al", "3a", 0, 0, 0.4972], ["As", "3a", 0, 0, 0.8733], ["S", "3a", 0, 0, 0.3762]], "relaxed_in": "r²SCAN", "before_relaxation": {"source": "a calculated one from the Alexandria database", "space_group": "R3m", "cell": {"a": 3.972, "c": 19.255}, "sites": [["Zn", "3a", 0, 0, 0], ["Al", "3a", 0, 0, 0.4967], ["As", "3a", 0, 0, 0.8729], ["S", "3a", 0, 0, 0.3762]]}}, "notes_on_the_results": {"notes": ["Through its 1 As and 3 S, Zn shares corners with 6 Zn (Zn–S–Zn 109°) and 6 Al. Through its 3 As and 1 S, Al shares corners with 6 Zn and 6 Al (Al–As–Al 109°).", "The formation energy is relative to hcp Zn, fcc Al, black As (not its usual form) and orthorhombic S₈.", "No moments survive from a start with parallel spins.", "The band gap is direct, at Γ."]}, "run_times": {"relaxation_and_ground_state": ["The learned potential PET-MAD, first guess at the structure, which DFT may not use (4 atoms): 15 s on 4 vCPUs (AMD EPYC).", "r²SCAN single point, 2 runs (4 atoms): 5 s (500 k-points) and 6 s (108 k-points, spin-polarised) on 4 vCPUs (AMD EPYC).", "r²SCAN relaxation (4 atoms, 108 k-points, 6 steps): 4 s on 4 vCPUs (AMD EPYC).", "r²SCAN single point with band energies, 2 runs (4 atoms, 108 k-points): 4 s (bands at 3 k-points) and 8 s (bands at 88 k-points) on 4 vCPUs (AMD EPYC).", "Together these used 2.8 vCPU-minutes."]}}